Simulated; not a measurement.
{"formula": "LaAc2NpO8", "space_group": "P2/m", "property": "Mössbauer parameters", "of": {"nucleus": "237Np"}, "method": {"name": "r²SCAN", "program": "dft", "known_error": "In our tests its isomer shifts missed 6 measured ones by 6 mm/s on average, of a range of 92."}, "notes": ["The parameters are for atoms at rest. They are calculated with harder PAW data than usual. Velocities are for the γ ray of 59.54 keV. The coupling is eQVzz, for the ground level's tabulated quadrupole moment Q of +3886 mb (Stone, IAEA, INDC(NDS)-0833, 2021).", "The isomer shift is against NpAl₂, from the density at the nucleus by a straight line that is fitted to the measured shifts of 6 sites. So few sites, of which only one is in a metal, make the known error itself unsure. The one of Np(VI) was missed by 16 mm/s when it was left out of the fit. We haven't compared this nucleus's calculated couplings with measured ones.", "Spin–orbit coupling is left out, which can move the gradients at and beside Np. In our tests it moved some heavy elements' by next to nothing, and Bi's in Bi₂Se₃ by over half.", "The remaining notes are on the crystal's structure and ground state.", "Where empty 5f levels set the gap, that in r²SCAN can be far narrower than a hybrid functional's, and we haven't tested it against measurement.", "With spin–orbit coupling a gap in r²SCAN is usually too narrow, so it needn't be nearer the real one than the gap without."], "structure": {"cell": {"a": 4.125, "b": 7.855, "c": 5.775, "beta": 95.41}, "sites": [["La", "1a", 0, 0, 0], ["Ac", "2l", 0.5, 0.2498, 0.5], ["Np", "1b", 0, 0.5, 0], ["O", "2m", 0.4948, 0, 0.2499], ["O", "2n", 0.4179, 0.5, 0.2013], ["O", "4o", 0.0451, 0.2919, 0.7785]], "relaxed_in": "r²SCAN", "starting_structure": "a calculated one from the Alexandria database"}, "values": {"sites": {"Np": {"isomer_shift_mm_per_s": -70, "quadrupole_coupling_mm_per_s": 125.9, "Vzz_1e21_V_per_m2": 64.3, "asymmetry": 0.36, "Vzz_axis": "at 62° to its shortest bond (to O)"}}}, "ground_state": {"method": "r²SCAN", "program": "dft", "energy_above_hull_meV_per_atom": 27, "magnetic_order": "none"}, "run_times": {"this_property": ["r²SCAN single point with electric field gradients (12 atoms, 216 k-points, 800 eV cutoff): 84 s on 4 vCPUs (Intel Xeon)."]}}